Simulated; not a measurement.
{"formula": "BaAuS6", "space_group": "P-1", "property": "band gap and magnetic moments under pressure", "method": {"name": "r²SCAN+rVV10, from cells of slightly less and more volume with the shape and atoms relaxed, at 0 K", "program": "dft", "known_error": "In our tests of r²SCAN on nine mostly stiff crystals without moments, the gap's dE/d ln V was on average 1.0 eV from the measured one and its dE/dP 7 meV per GPa, though a soft crystal's error per GPa can be many times that, and those tests say nothing of a magnet's slopes."}, "notes": ["Its molecules, chains or layers are only weakly bound to one another, so the modulus, and any slope per GPa, is rough.", "The slopes leave out spin–orbit coupling, which can change them.", "The remaining notes are on the crystal's structure and ground state.", "r²SCAN+rVV10 can choose the wrong magnetic order, or give one to a crystal that really has none."], "caution": "Some of these results are doubtful; see the notes after them.", "structure": {"cell": {"a": 5.642, "b": 6.022, "c": 6.286, "alpha": 108.86, "beta": 104.1, "gamma": 92.04}, "sites": [["Ba", "1a", 0, 0, 0], ["Au", "1e", 0.5, 0.5, 0], ["S", "2i", 0.1504, 0.561, 0.1517], ["S", "2i", 0.2813, 0.1584, 0.6624], ["S", "2i", 0.4134, 0.8661, 0.7003]], "relaxed_in": "r²SCAN+rVV10", "starting_structure": "a calculated one from the Alexandria database"}, "values": {"gap_slope_with_pressure_meV_per_GPa": -45.3, "gap_slope_with_log_volume_eV": 1.1, "least_direct_gap_slope_with_log_volume_eV": 0.43, "log_moment_slope_with_log_volume": 0.82, "hydrostatic_bulk_modulus_GPa": 24.3}, "ground_state": {"method": "r²SCAN+rVV10", "program": "dft", "energy_above_hull_meV_per_atom": 97, "band_gap_eV": 0.07, "band_gap_with_spin_orbit_eV": 0.08, "magnetic_order": "antiferromagnetic"}, "notes_on_the_results": {"notes": ["With 1% less and more volume (steps of 0.01 in ln V), and the shape and atoms relaxed, in the same magnetic order, the pressure changes by +0.25 and −0.23 GPa, which is a bulk modulus of 24.3 GPa. Each 1% of volume changes a by 0.09%, b by 0.28% and c by 0.65%, and the angles too.", "The r²SCAN+rVV10 gap changes by −11 meV when squeezed and by +11 meV when stretched, so dE/d ln V is 1.10 eV and dE/dP is −45.3 meV per GPa.", "The least direct gap changes by −4 meV when squeezed and by +4 meV when stretched, so its dE/d ln V is 0.43 eV and its dE/dP is −17.6 meV per GPa.", "The integral of the spin density's size, which is 0.11 μB per atom, changes by −0.83% when squeezed and by +0.80% when stretched, so d ln m/d ln V is 0.82.", "A slope of under 1 eV in the volume is within the method's error, so even its sign is unsure.", "The remaining notes are on the crystal's structure and ground state.", "Only some starts reach its moments, and DFT often gives such a metal moments that the real one lacks, so this one's may not be real.", "In r²SCAN+rVV10, a gap as narrow as this crystal's is often half the real one, or less."]}, "run_times": {"this_property": ["r²SCAN+rVV10 relaxation in a fixed cell, 9 runs (16 atoms, 252 k-points, spin-polarised): from 31 s (1 step) to 94 s (5 steps) on 16 vCPUs (AMD EPYC), summing to 11 min.", "r²SCAN+rVV10 single point with band energies, 3 runs (16 atoms, 252 k-points, spin-polarised): from 42 s to 68 s (both of those: bands at 196 k-points) on 16 vCPUs (AMD EPYC), summing to 2.7 min.", "Together these used 3.6 vCPU-hours."]}}